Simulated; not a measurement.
{"formula": "TiCu4Zn5", "space_group": "P4/mmm", "property": "magnetic moments under pressure", "method": {"name": "r²SCAN, from cells of slightly less and more volume with the shape and atoms relaxed, at 0 K", "program": "dft", "known_error": "In our tests of r²SCAN on three strongly magnetic metals, the net moment's fall with pressure was within 12% of the measured one in two of them, but three times too small in YFe₂, and in 29 crystals whose d ln m/d ln V was 1 or more, another meta-GGA found no magnetic order in half, and typically differed by a factor of two in the rest."}, "notes": ["The remaining notes are on the crystal's structure and ground state.", "r²SCAN can give a metal moments that are too large, or that the real one lacks, and can choose the wrong order."], "caution": "The crystal's structure or ground state is in some doubt; see the notes after the results.", "structure": {"cell": {"a": 2.846, "c": 16.08}, "sites": [["Ti", "1a", 0, 0, 0], ["Cu", "2g", 0, 0, 0.2138], ["Cu", "2g", 0, 0, 0.405], ["Zn", "1d", 0.5, 0.5, 0.5], ["Zn", "2h", 0.5, 0.5, 0.1188], ["Zn", "2h", 0.5, 0.5, 0.3091]], "relaxed_in": "r²SCAN", "starting_structure": "a calculated one from the Alexandria database"}, "values": {"log_moment_slope_with_log_volume": 1.09, "hydrostatic_bulk_modulus_GPa": 129}, "ground_state": {"method": "r²SCAN", "program": "dft", "energy_above_hull_meV_per_atom": 14, "magnetic_order": "antiferromagnetic", "kind_of_order_is_decided_in_this_method": false}, "notes_on_the_results": {"notes": ["With 2% less and more volume (steps of 0.02 in ln V), and the shape and atoms relaxed, in the same magnetic order, the pressure changes by +2.71 and −2.46 GPa, which is a bulk modulus of 129 GPa. Each 1% of volume changes a by 0.35% and c by 0.29%.", "The integral of the spin density's size, which is 0.11 μB per atom, changes by −2.11% when squeezed and by +2.24% when stretched, so d ln m/d ln V is 1.09.", "The remaining notes are on the crystal's structure and ground state.", "The magnetic order is undecided, since the lowest states are too close to rank with confidence."]}, "run_times": {"this_property": ["r²SCAN relaxation in a fixed cell, 7 runs (20 atoms, 324 k-points, spin-polarised): from 15 s (1 step) to 34 s (3 steps) on 16 vCPUs (AMD EPYC), summing to 2.8 min."]}}